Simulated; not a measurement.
{"formula": "Nb2Ru3In2", "space_group": "R-3m", "property": "plasma frequency and Fermi velocity", "method": {"name": "r²SCAN", "program": "The DFT code and BoltzTraP2 26.3.1", "known_error": "In our tests on 28 metals, its plasma frequencies missed the measured ones by 13% in the median and were mostly too high, most of all in the magnets Fe and FeSn, at 1.7 and 2.6 times the measured."}, "notes": ["BoltzTraP2 interpolated the bands from 512 irreducible k-points. The sums over the Fermi surface are at 300 K, without spin–orbit coupling. The plasma frequency is Drude's, unscreened. All electrons are taken to have one mean free path λ, which isn't calculated. Correlations that make electrons heavier are left out."], "values": {"plasma_frequency_eV": 3.57, "rms_fermi_velocity_1e5_m_per_s": 4.61, "resistivity_times_mean_free_path_1e-16_ohm_m2": 19.3, "lowest_plasma_frequency_eV": 3.46, "highest_plasma_frequency_eV": 3.78, "resistivity_times_mean_free_path_along_best_axis_1e-16_ohm_m2": 17.3, "resistivity_times_mean_free_path_along_worst_axis_1e-16_ohm_m2": 20.5}, "structure": {"cell": {"a": 4.465, "c": 21.676}, "sites": [["Nb", "6c", 0, 0, 0.3795], ["Ru", "3a", 0, 0, 0], ["Ru", "6c", 0, 0, 0.2618], ["In", "6c", 0, 0, 0.1298]], "relaxed_in": "r²SCAN", "starting_structure": "a calculated one from the Alexandria database"}, "ground_state": {"method": "r²SCAN", "program": "dft", "energy_above_hull_meV_per_atom": 56, "magnetic_order": "none"}, "notes_on_the_results": {"notes": ["The plasma frequency is 3.46 eV in the ab plane and 3.78 along c, with a root mean square of 3.57. On their own k-mesh, these sums have 0.41 states per eV and atom at the Fermi level.", "The resistivity times λ is 20.5 × 10⁻¹⁶ Ω m² in the ab plane and 17.3 along c, with a harmonic mean of 19.3."]}, "run_times": {"this_property": ["r²SCAN single point with band energies, 2 runs (7 atoms, 392 k-points): 15 s (bands at 88 k-points) and 20 s (bands at 169 k-points) on 4 vCPUs (AMD EPYC).", "r²SCAN single point with band energies, 3 runs (7 atoms, 392 k-points): from 10 s to 12 s (both of those: bands at 320 k-points) on 16 vCPUs (AMD EPYC), summing to 33 s.", "BoltzTraP2, band interpolation and Boltzmann transport, 3 runs (7 atoms, 3 bands): from 4 s (88 irreducible k-points) to 5 s (512 irreducible k-points) on 4 vCPUs (AMD EPYC), summing to 14 s.", "Together these used 12 vCPU-minutes."]}}